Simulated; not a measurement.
{"film": "amorphous sp²-bonded BN", "gas": "Ne", "method": "Plane-wave PAW DFT in VASP 6.6.1, at Γ, in fixed periodic cells with one neutral molecule or atom of the gas. The learned potential PET-MAD-S 1.6, with D3, proposed the sites and paths, and chose the optimiser's steps. Any structure here was then relaxed on r²SCAN+rVV10's own forces, with a cutoff of 400 eV and VASP's standard PAW datasets for most non-metals. Those settings also gave the vibrations, and leave multiple bonds such as N₂'s about 1% too long. Energies are single points at those structures, with more accurate datasets and a cutoff of 600 eV, in r²SCAN+rVV10, rev-vdW-DF2, PBE0-D3(BJ) and r²SCAN. The last lacks long-range dispersion, and any of them may prefer another site or path than the first's. Spin is assumed to be absent. Energies have no zero-point or thermal term, unless they say so.", "cells": "The film is modelled by 5 periodic cells, with no surface, which were chosen from 12 for a low energy and a wide gap. Each was built from chosen groups, with no dangling bond, by Wooten, Winer and Weaire's bond switching on our own rough springs, at a chosen 2.1 g/cm³, so its chemistry is assumed, and a deposited film has more defects. The learned potential PET-MAD-S 1.6 then relaxed each, with or without a brief anneal, and kept whichever of 20 or more local disturbances lowered it, and r²SCAN+rVV10 relaxed it to zero stress. This case tried 5 of them, with their atoms relaxed again in VASP.", "check_against_measurements": "This case has no verdict of its own. r²SCAN+rVV10's medians, with zero-point energy, were compared with measurements by marks that were set beforehand. Plain, melt-quenched amorphous SiO₂ passes, against silica glass. For He, Ne, H₂, O₂, Ar and N₂ the barriers to diffusion are off by 0.11 eV (14%) on average, and the permeabilities, at 200 to 1,000 °C, by a factor of 5. With Kr too, the permeabilities' activation energies are off by 0.16 eV (19%). Ar's barriers are too high, and O₂'s and N₂'s too low. SiO₂ of ordinary density that was built by bond switching is too open: its permeabilities are about 30 times too high, and their activation energies just miss their mark of 25%. A looser set of four barriers to diffusion, whose real films may differ from these cells, is off by 44%, and misses its mark of 35%. He's in amorphous ZrSiO₄ is within 1%, and water's is too low by under 10% in SiO₂ and by about a quarter in porous SiCOH, but H₂'s in hydrogenated carbon is six times too high. Against membranes that probably have pores or defects, with no mark, the activation energies of He and H₂ in SiC:H are six to eight times too high, and in the most methylated SiCOH, He's is about 20% too high and CO₂'s a third of the measured one. So a deposited film may pass a gas far more easily than these cells do.", "known_errors": "These are of the barrier to permeation in r²SCAN+rVV10, with percentages of the values' mean size. A case's cells scatter by 0.42 eV (37%) on average, as a standard deviation, so a median of five is itself rough. In cells of 22 films, nearly all of light elements, eight k-points or single points in a second code (our DFT code) each moved it by under 0.01 eV (under 1%) on average. Relaxing at the final settings moved it by 0.02 eV (1%), mostly through one cell that fell by a fifth. In the learned potential, eight copies of the cell with one molecule lowered it by 0.04 eV (3%) on average, and by up to 0.12 eV, in the 20 that converged. A harder search from another seed gave the same value, to 0.03 eV, in 24 of 28 cells, a lower one in two, a higher one in one, and no path in one. ", "film_alone": {"atoms_in_a_cell": {"B": 66, "N": 66}, "density_g_per_cm3": 2.12, "median_gap_at_Γ_eV": {"r²SCAN+rVV10": 2.46, "rev-vdW-DF2": 1.95, "PBE0-D3(BJ)": 4.1, "r²SCAN": 2.49}}, "definitions": "A cell's path is the lowest that was found on which the gas can go on without end, in any one direction, through the periodic film. A window is a narrow place between two voids, and a top is a maximum of the energy along a path. The barrier to permeation is the highest top's energy minus the free gas's, and is negative where the whole path lies below that. The barrier to diffusion is that top's energy minus the cell's lowest site's, for a gas that has come to equilibrium among the sites. The gas has to stay whole, with no new covalent bond, though it may bind to a metal's ion, and H₂O, NH₃, HF and H₂ to any cation. Nothing here includes pinholes, cracks, grain boundaries, pores wider than a cell or transport after a reaction, any of which can carry far more in a real film. The potential searched the windows, dropping any hop in which the gas reacts, and it alone shows that a path joins up. DFT converged those of its tops that could be the highest, and their rivals, and then relaxed to both sides of the highest. A ring is a loop of the film's bonds at that top. The gas is followed in straight lines from the top to the minima on both sides, and may cross the smallest ring well before or after the top, which counts only if that ring is still whole. A larger ring is also named if one was found around the gas at the top. A top's lowest vibration is taken for the one along the path, and is left out. The gas's vibrations are harmonic, with the film held. One whose force constant is negative or under 0.05 eV/Å² is listed as soft, and is raised to that wherever it's used. The film's strain energy is that of its atoms as they stand, with the gas taken away, minus the relaxed film's. Two of the film's atoms count as bonded up to 0.33 Å beyond their covalent radii's sum, but not a metal to a metal, Si or Ge, nor two cations that only share an edge. A bond is listed as broken or made only if their distance also changes by more than 0.5 Å.", "cells_with_a_value": 5, "median_barrier_to_permeation_eV": {"r²SCAN+rVV10": 1.56, "rev-vdW-DF2": 1.53, "PBE0-D3(BJ)": 1.72, "r²SCAN": 1.71}, "methods_with_dispersion_agree_on_that": {"on_the_sign": true, "spread_eV": 0.19, "as_a_percent_of_r²SCAN+rVV10's": 12}, "median_barrier_to_diffusion_eV": {"r²SCAN+rVV10": 1.75, "rev-vdW-DF2": 1.66, "PBE0-D3(BJ)": 1.81, "r²SCAN": 1.79}, "r²SCAN+rVV10's_medians_with_the_gas's_zero-point_energy_eV": {"permeation": 1.6, "diffusion": 1.77}, "rough_permeability": {"about": "By transition-state theory at each cell's highest top alone: (kT/h) × (q_top/q_gas) × exp(−E/kT) × L²/(3V) ÷ RT. E is the barrier to permeation with no zero-point energy, L the path's repeat and V the cell's volume. q_top is the partition function of the gas's vibrations there, less the lowest, and q_gas the free ideal gas's in a unit volume, both from the bottoms of their wells. Every method takes r²SCAN+rVV10's vibrations. For a dilute gas, the flux through a film is this times the difference in pressure, divided by the thickness. It leaves out other paths and tops, tunnelling, the film's own motion and any change in the film on heating. It's therefore uncertain by a power of ten at best, and by many where the barrier is high, the film is cold or the cells differ.", "median_log10_of_mol_per_m_s_Pa": {"25 °C": {"r²SCAN+rVV10": -40.8, "rev-vdW-DF2": -40.2, "PBE0-D3(BJ)": -43.5, "r²SCAN": -43.4}, "200 °C": {"r²SCAN+rVV10": -30.9, "rev-vdW-DF2": -30.5, "PBE0-D3(BJ)": -32.6, "r²SCAN": -32.5}, "400 °C": {"r²SCAN+rVV10": -25.9, "rev-vdW-DF2": -25.6, "PBE0-D3(BJ)": -27.0, "r²SCAN": -27.0}}, "r²SCAN+rVV10's_in_each_cell": {"25 °C": [-40.8, -24.9, -64.6, -47.3, -22.1], "200 °C": [-30.9, -20.8, -45.8, -35.1, -19.0], "400 °C": [-25.9, -18.7, -36.4, -28.8, -17.4]}}, "by_cell": {"cell 1": {"search": "The potential tried 64 windows and relaxed 10 hops among 18 sites, in 7,162 force calls. The path repeats after 11.0 Å. DFT was run at 3 of its 5 tops, and at 0 of rival paths.", "highest_top": {"energy_above_the_free_gas_eV": {"r²SCAN+rVV10": 1.56, "rev-vdW-DF2": 1.53, "PBE0-D3(BJ)": 1.72, "r²SCAN": 1.71}, "r²SCAN+rVV10": {"it_is": "a converged saddle", "zero-point_energy_above_the_free_gas's_eV": 0.04, "gas's_wavenumbers_per_cm": [210, 390], "nearest_contacts_Å": "Ne···N 2.33, Ne···B 2.36, Ne···N 2.38, Ne···N 2.40, Ne···B 2.51, Ne···B 2.57", "gas's_Bader_charge": -0.06, "from_its_centre_to_the_untouched_film's_nearest_atom_Å": 1.63, "film's_largest_move_Å": "N 0.72", "film's_strain_energy_eV": 0.78, "film's_bonds_changed": {"made": {"B–N": 1}}, "film's_atoms_within_4_Å_of_that_centre": "N -0.45 2.11 0.89; B -1.18 2.02 -0.34; N 0.52 -2.17 0.83; N 0.42 -1.72 -1.61; B -0.79 1.22 2.05; B 0.06 -0.64 -2.49; N 0.85 0.62 -2.44; B -0.07 -2.61 -0.55; N 0.20 0.47 2.78; N -2.47 1.42 -0.16; B 1.85 -1.76 -1.43; B 0.82 2.67 0.91; B 1.99 -2.04 0.87; N -0.77 2.52 -1.72; B 2.26 0.45 -2.31; B -0.10 1.72 -2.78; B 1.50 1.16 2.67; N -2.20 1.13 2.32; B -0.07 -2.73 2.03; B -3.03 1.13 1.14; N 1.45 3.20 -0.28; N 2.50 -2.48 -0.40; N 3.23 1.67 0.32; N 2.73 -0.95 -2.29; N -0.83 -0.60 -3.60; N 1.45 2.59 2.29; B 0.09 -0.69 3.70; N 2.81 0.63 2.62; N -0.07 -2.12 3.37"}}, "barrier_to_diffusion_eV": {"r²SCAN+rVV10": 1.75, "rev-vdW-DF2": 1.66, "PBE0-D3(BJ)": 1.81, "r²SCAN": 1.79}, "the_step_across_that_top_in_r²SCAN+rVV10": {"gas's_move_Å": 5.1, "film's_largest_move_Å": 0.2, "smallest_ring_found_that_the_gas_passes_through": "B₇N₇", "top_above_the_minima_on_its_two_sides,_at_the_relaxations'_settings_eV": [0.66, 1.7]}}, "cell 2": {"search": "The potential tried 71 windows and relaxed 9 hops among 21 sites, in 6,668 force calls. The path repeats after 11.0 Å. DFT was run at 3 of its 4 tops, and at 0 of rival paths.", "highest_top": {"energy_above_the_free_gas_eV": {"r²SCAN+rVV10": 0.63, "rev-vdW-DF2": 0.81, "PBE0-D3(BJ)": 0.75, "r²SCAN": 0.75}, "r²SCAN+rVV10": {"it_is": "a converged saddle", "zero-point_energy_above_the_free_gas's_eV": 0.03, "gas's_wavenumbers_per_cm": [160, 350], "nearest_contacts_Å": "Ne···N 2.33, Ne···B 2.37, Ne···N 2.50, Ne···B 2.55, Ne···N 2.65, Ne···N 2.69", "gas's_Bader_charge": -0.05, "from_its_centre_to_the_untouched_film's_nearest_atom_Å": 2.15, "film's_largest_move_Å": "N 0.18", "film's_strain_energy_eV": 0.14, "film's_bonds_changed": "none", "film's_atoms_within_4_Å_of_that_centre": "N 0.26 -0.68 2.21; B -1.19 -0.21 -2.04; N -0.33 0.95 -2.29; B 0.93 2.27 0.70; N -0.65 -1.58 -2.02; N 1.29 2.25 -0.71; N 1.60 1.40 1.70; B 0.15 2.22 -1.70; B -0.96 -0.10 2.66; B 1.30 0.32 2.55; N 1.60 -0.64 -2.41; B 0.77 -1.79 -2.23; N -1.24 1.32 2.49; B 0.90 0.48 -2.98; B 0.35 -2.08 2.47; B -2.68 -2.18 0.11; N -2.66 -0.17 -2.26; N 0.07 3.29 1.31; N -3.50 -0.99 0.01; N 0.13 -3.28 1.60; B -0.62 2.68 2.42; B -1.60 -2.72 -2.06; N -2.27 -2.87 1.34"}}, "barrier_to_diffusion_eV": {"r²SCAN+rVV10": 0.77, "rev-vdW-DF2": 0.86, "PBE0-D3(BJ)": 0.76, "r²SCAN": 0.76}, "the_step_across_that_top_in_r²SCAN+rVV10": {"gas's_move_Å": 5.7, "film's_largest_move_Å": 0.1, "smallest_ring_found_that_the_gas_passes_through": "B₈N₈", "top_above_the_minima_on_its_two_sides,_at_the_relaxations'_settings_eV": [0.61, 0.78]}}, "cell 3": {"search": "The potential tried 73 windows and relaxed 24 hops among 26 sites, in 12,974 force calls. The path repeats after 15.4 Å. DFT was run at 1 of its 7 tops, and at 0 of rival paths.", "highest_top": {"energy_above_the_free_gas_eV": {"r²SCAN+rVV10": 2.96, "rev-vdW-DF2": 3.07, "PBE0-D3(BJ)": 3.1, "r²SCAN": 3.08}, "r²SCAN+rVV10": {"it_is": "a converged saddle", "zero-point_energy_above_the_free_gas's_eV": 0.05, "gas's_wavenumbers_per_cm": [320, 530], "nearest_contacts_Å": "Ne···B 2.17, Ne···N 2.17, Ne···B 2.19, Ne···N 2.22, Ne···N 2.28, Ne···N 2.35", "gas's_Bader_charge": -0.06, "from_its_centre_to_the_untouched_film's_nearest_atom_Å": 1.88, "film's_largest_move_Å": "N 0.46", "film's_strain_energy_eV": 1.05, "film's_bonds_changed": "none", "film's_atoms_within_4_Å_of_that_centre": "B 0.65 1.98 -0.61; N -0.20 -2.16 -0.16; B 0.05 -1.79 1.26; N 0.43 2.01 0.84; N -0.47 1.62 -1.54; N 1.32 -1.15 1.57; B -1.57 -1.68 -0.56; B -1.10 0.44 -2.08; N -2.04 -0.56 -1.38; B -0.96 2.34 1.14; B 2.51 -1.27 0.66; N 3.03 -0.10 -0.08; B 1.53 2.02 1.81; N -1.08 -2.05 2.11; B 1.83 -0.34 2.70; B -1.11 2.88 -1.22; N -1.88 2.79 0.05; B 0.53 -3.29 -0.61; B 3.05 -0.08 -1.52; N -0.60 0.07 -3.39; N 1.64 2.81 -1.15; N 2.40 0.98 2.43; N -2.62 -2.48 0.10; N -1.48 2.24 2.48; N 2.61 0.93 -2.47; B 0.10 -1.26 -3.50; B -2.41 -2.43 1.52; N 1.49 -1.07 -3.35; B -3.38 -0.17 -1.93; B 1.81 0.40 -3.51"}}, "barrier_to_diffusion_eV": {"r²SCAN+rVV10": 3.15, "rev-vdW-DF2": 3.2, "PBE0-D3(BJ)": 3.19, "r²SCAN": 3.15}, "the_step_across_that_top_in_r²SCAN+rVV10": {"gas's_move_Å": 4.7, "film's_largest_move_Å": 0.3, "smallest_ring_found_that_the_gas_passes_through": "B₆N₆", "top_above_the_minima_on_its_two_sides,_at_the_relaxations'_settings_eV": [2.77, 1.43]}}, "cell 4": {"search": "The potential tried 71 windows and relaxed 10 hops among 30 sites, in 6,336 force calls. The path repeats after 10.7 Å. DFT was run at 1 of its 6 tops, and at 0 of rival paths.", "highest_top": {"energy_above_the_free_gas_eV": {"r²SCAN+rVV10": 1.94, "rev-vdW-DF2": 2.03, "PBE0-D3(BJ)": 2.04, "r²SCAN": 2.07}, "r²SCAN+rVV10": {"it_is": "a converged saddle", "zero-point_energy_above_the_free_gas's_eV": 0.04, "gas's_wavenumbers_per_cm": [250, 440], "nearest_contacts_Å": "Ne···N 2.27, Ne···B 2.31, Ne···B 2.36, Ne···N 2.38, Ne···N 2.39, Ne···B 2.41", "gas's_Bader_charge": -0.06, "from_its_centre_to_the_untouched_film's_nearest_atom_Å": 2.01, "film's_largest_move_Å": "N 0.31", "film's_strain_energy_eV": 0.67, "film's_bonds_changed": "none", "film's_atoms_within_4_Å_of_that_centre": "N 0.66 0.93 -1.96; B -2.19 -0.72 -0.19; B -1.25 0.06 1.99; N 1.96 1.32 0.29; N -0.44 -1.14 2.05; B 1.88 0.98 -1.14; N -1.48 -1.97 -0.09; N -2.29 0.09 1.00; B -0.64 -2.20 1.08; B 2.27 0.30 1.26; B 0.43 -0.40 -2.55; N 1.51 0.24 2.61; B -1.91 0.27 -2.41; N -0.92 -0.69 -2.94; N -2.83 -0.18 -1.40; B 0.71 -1.05 2.94; N -1.03 1.31 2.76; B -0.16 1.83 -2.74; B 1.94 2.61 0.95; B 0.40 1.81 2.84; N 1.44 -1.41 -2.75; B 2.84 -1.93 0.40; N 2.97 0.33 -1.76; N 3.35 -0.66 0.98; N 0.90 2.90 1.89; B 2.76 -1.16 -2.04; N -1.62 1.69 -2.79; B -3.31 1.06 1.15; N -0.07 -3.56 1.15; B -2.18 -3.13 -0.59; N 3.07 -2.17 -1.03; N 2.29 -2.91 1.29"}}, "barrier_to_diffusion_eV": {"r²SCAN+rVV10": 2.12, "rev-vdW-DF2": 2.18, "PBE0-D3(BJ)": 2.15, "r²SCAN": 2.14}, "the_step_across_that_top_in_r²SCAN+rVV10": {"gas's_move_Å": 7.6, "film's_largest_move_Å": 0.2, "smallest_ring_found_that_the_gas_passes_through": "B₇N₇", "top_above_the_minima_on_its_two_sides,_at_the_relaxations'_settings_eV": [2.12, 0.95]}}, "cell 5": {"search": "The potential tried 71 windows and relaxed 10 hops among 25 sites, in 5,660 force calls. The path repeats after 11.2 Å. DFT was run at 1 of its 4 tops, and at 0 of rival paths.", "highest_top": {"energy_above_the_free_gas_eV": {"r²SCAN+rVV10": 0.48, "rev-vdW-DF2": 0.59, "PBE0-D3(BJ)": 0.57, "r²SCAN": 0.6}, "r²SCAN+rVV10": {"it_is": "a converged saddle", "zero-point_energy_above_the_free_gas's_eV": 0.03, "gas's_wavenumbers_per_cm": [120, 300], "nearest_contacts_Å": "Ne···N 2.36, Ne···N 2.40, Ne···N 2.72, Ne···B 2.90, Ne···N 2.91, Ne···B 2.93", "gas's_Bader_charge": -0.04, "from_its_centre_to_the_untouched_film's_nearest_atom_Å": 2.17, "film's_largest_move_Å": "N 0.21", "film's_strain_energy_eV": 0.16, "film's_bonds_changed": "none", "film's_atoms_within_4_Å_of_that_centre": "N 2.20 0.40 -0.74; N -1.96 -0.56 1.28; N -1.27 0.78 -2.28; B -1.20 -1.23 2.33; N 0.06 -0.73 2.82; B 1.95 0.74 -2.06; B -2.51 0.62 -1.47; B -2.62 -1.37 0.30; N -2.85 -0.80 -1.02; B -2.33 0.52 2.10; B 2.74 1.60 -0.21; N 2.28 -2.16 -0.91; B 3.00 -0.87 -1.09; N -1.32 1.36 2.71; B -0.11 0.66 3.24; N 1.19 1.89 -2.49; B -0.26 1.84 -2.79; B -1.35 -0.23 -3.33; N 2.13 2.90 -0.36; B 1.18 -1.63 3.12; B 2.54 -2.77 0.36; B -2.74 -1.84 -2.03; N -2.62 -2.82 0.60; B 1.62 3.15 -1.70"}}, "barrier_to_diffusion_eV": {"r²SCAN+rVV10": 0.65, "rev-vdW-DF2": 0.67, "PBE0-D3(BJ)": 0.62, "r²SCAN": 0.65}, "the_step_across_that_top_in_r²SCAN+rVV10": {"gas's_move_Å": 5.0, "film's_largest_move_Å": 0.1, "smallest_ring_found_that_the_gas_passes_through": "B₈N₈", "larger_ring_found_around_the_gas_at_the_top": "B₉N₉", "top_above_the_minima_on_its_two_sides,_at_the_relaxations'_settings_eV": [0.55, 0.51]}}}, "notes_on_the_results": {"doubts": ["At cell 3's lowest site, the film has settled 1.34 eV below its first form, even with the gas taken out, so that energy counts from the settled film.", "At cell 5's lowest site, the film has settled 1.78 eV below its first form, even with the gas taken out, so that energy counts from the settled film."]}, "run_times": ["r²SCAN+rVV10 relaxation and vibrations of the free gas, in VASP (1 atoms): 50 s on 16 vCPUs (AMD EPYC).", "single points in r²SCAN+rVV10, then rev-vdW-DF2, then r²SCAN, then PBE0-D3(BJ), in VASP, 18 runs (1 to 133 atoms): 209 to 1,982 s each on 16 vCPUs (AMD EPYC, Intel Xeon).", "r²SCAN+rVV10 relaxation of the film alone, in VASP, 11 runs (132 atoms): 124 to 519 s each on 16 vCPUs (AMD EPYC, Intel Xeon).", "the search for sites and paths with the learned potential PET-MAD-S 1.6, 5 runs (133 atoms): 1,073 to 2,348 s each on 16 vCPUs (AMD EPYC).", "r²SCAN+rVV10 relaxation of the gas at a site, in VASP, 20 runs (133 atoms): 99 to 1,402 s each on 16 vCPUs (AMD EPYC, Intel Xeon).", "r²SCAN+rVV10 search for the saddle at a top, in VASP, 9 runs (133 atoms): 378 to 1,343 s each on 16 vCPUs (AMD EPYC, Intel Xeon).", "r²SCAN+rVV10 relaxations from both sides of the highest top, in VASP, 5 runs (133 atoms): 965 to 1,847 s each on 16 vCPUs (AMD EPYC, Intel Xeon).", "single points in r²SCAN+rVV10, in VASP, 10 runs (132 atoms): 173 to 237 s each on 16 vCPUs (AMD EPYC, Intel Xeon).", "r²SCAN+rVV10 vibrations of the gas in the held film, in VASP, 10 runs (133 atoms): 331 to 703 s each on 16 vCPUs (AMD EPYC, Intel Xeon)."]}